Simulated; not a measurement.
{"material": "Bi(0001) on Ru-ended RuSi(111) (caesium chloride structure)", "family": "metal films on silicides and a germanide", "design": {"metal": "Bi(0001)", "substrate": "RuSi(111):Ru"}, "interface": "Bi(0001) on Ru-ended RuSi(111) (caesium chloride structure)", "metal_structure": "α-arsenic", "model": "A clean film on a clean face, at 0 K. It is strained to a common cell with at least six of its atoms to a layer, and never to a smaller one or a multiple of that, even where the two lattices match, so it usually meets the face at many different sites. The work of adhesion is the work to part them, or twice the metal's surface energy if that is less. The contact angle follows from it by the Young–Dupré equation.", "method": "r²SCAN+rVV10 with PAW at 450 eV, in the DFT code. The learned potential PET-MAD searched for the face's reconstruction and the film's placing, and DFT relaxed the lowest that it found, with the ceramic's lower half held and the film's outer layers rigid. There is no dipole correction. The metal's surface energy is for the film's own strain, by r²SCAN+rVV10, with its own PAW datasets and a smooth cutoff centred on 330 eV. The crystal was strained in the plane as the film is, and its planes' spacing was relaxed. A slab of eight such planes, with one cell in the plane and so no room to reconstruct, was relaxed, and counted from that crystal. With no strain that method gives 0.31 J/m², against 0.31 at 450 eV in the DFT code. Each material's crystal, the ceramic's surface energy and an insulator's band edges were calculated once beforehand, and aren't among this design's timed runs. The crystals and edges are from the DFT code, and a surface energy whose method isn't given above is from the DFT code.", "check_against_measurements": {"summary": "No measurement of wetting was found for these crystals, so the values are unchecked. On insulating oxides and halides, the same method's changes were 0.73 J/m² off, against 0.84 for predicting none.", "properties": {}}, "warnings": ["This face's ending names its highest atoms, or an ionic crystal's highest cation, which needn't make up its whole outer plane.", "There is no spin–orbit coupling, which weakens the bonds of metallic bismuth, and lowers the conduction edge of a compound of lead or bismuth."], "caution": "Some of these results are doubtful; see the notes after them.", "work_of_adhesion_J_per_m2": 0.7, "work_to_part_J_per_m2": 1.93, "work_to_part_before_sides_relax_J_per_m2": 3.42, "work_to_part_by_PET_MAD_J_per_m2": 1.79, "given_back_as_sides_relax_J_per_m2": {"film": 1.43, "ceramic": 0.06}, "contact_angle_degrees": 0, "metal_surface_energy_J_per_m2": 0.35, "ceramic_surface_energy_mean_of_both_faces_J_per_m2": 2.55, "first_layer_above_highest_ceramic_atom_angstrom": 1.42, "first_layer_to_nearest_ceramic_atom": {"Bi–Ru": {"least_angstrom": 2.75, "mean_angstrom": 2.82, "film_atoms": 7, "film_atoms_near_the_least": 7, "near_means_within_angstrom": 0.35}, "Bi–Si": {"least_angstrom": 3.1, "mean_angstrom": 3.23, "film_atoms": 7, "film_atoms_near_the_least": 7, "near_means_within_angstrom": 0.35}}, "in_the_top_angstrom_of_a_cell_of_the_bare_face": "1 Ru and 1 Si", "area_angstrom2": 131.8, "film_principal_strains": [0.0316, 0.0316], "angle_as_laid_between_film_shortest_in_plane_bond_and_face_shortest_repeat_degrees": 19.1, "k_mesh": [3, 3, 1], "crystals": ["RuSi is indexed in Pm-3m, with a = 2.908 Å, as DFT relaxed it. It started from the Materials Project's entry mp-381, which PET-MAD relaxed first.", "Bi is indexed in R-3m, with a = 4.521 Å, c = 12.034 Å, as DFT relaxed it. It started from the Crystallography Open Database's entry 9009658, which PET-MAD relaxed first."], "structure_relaxed_by_PET_MAD": {"cell_angstrom": [[12.338, 0.0, 0.0], [-6.169, 10.685, 0.0], [0.0, 0.0, 31.005]], "elements": ["Ru", "Ru", "Ru", "Ru", "Ru", "Ru", "Ru", "Ru", "Ru", "Si", "Si", "Si", "Si", "Si", "Si", "Si", "Si", "Si", "Ru", "Ru", "Ru", "Ru", "Ru", "Ru", "Ru", "Ru", "Ru", "Si", "Si", "Si", "Si", "Si", "Si", "Si", "Si", "Si", "Ru", "Ru", "Ru", "Ru", "Ru", "Ru", "Ru", "Ru", "Ru", "Si", "Si", "Si", "Si", "Si", "Si", "Si", "Si", "Si", "Ru", "Ru", "Ru", "Ru", "Ru", "Ru", "Ru", "Ru", "Ru", "Si", "Si", "Si", "Si", "Si", "Si", "Si", "Si", "Si", "Ru", "Ru", "Ru", "Ru", "Ru", "Ru", "Ru", "Ru", "Ru", "Si", "Si", "Si", "Si", "Si", "Si", "Si", "Si", "Si", "Bi", "Bi", "Bi", "Bi", "Bi", "Bi", "Bi", "Bi", "Bi", "Bi", "Bi", "Bi", "Bi", "Bi", "Bi", "Bi", "Bi", "Bi", "Bi", "Bi", "Bi", "Bi", "Bi", "Bi", "Bi", "Bi", "Bi", "Bi", "Bi", "Bi", "Bi", "Bi", "Bi", "Bi", "Bi", "Bi", "Bi", "Bi", "Bi", "Bi", "Bi", "Bi"], "positions_angstrom": [[-2.053, 8.308, 12.858], [2.045, 1.174, 13.001], [-0.001, 4.763, 12.877], [2.05, 8.301, 12.849], [6.172, 1.178, 12.85], [4.105, 4.755, 12.848], [6.156, 8.291, 12.863], [10.288, 1.182, 12.836], [8.234, 4.741, 12.897], [0.022, -0.001, 12.186], [-2.078, 3.585, 12.167], [-4.105, 7.098, 12.151], [4.089, 0.009, 12.249], [2.052, 3.538, 12.21], [-0.011, 7.129, 12.208], [8.214, 0.003, 12.18], [6.186, 3.568, 12.161], [4.104, 7.111, 12.173], [-4.116, 9.511, 11.243], [0.018, 2.374, 11.231], [-2.055, 5.934, 11.231], [-0.002, 9.496, 11.227], [4.093, 2.359, 11.247], [2.049, 5.931, 11.218], [4.114, 9.492, 11.21], [8.225, 2.374, 11.22], [6.172, 5.929, 11.213], [-2.052, 8.32, 10.472], [2.057, 1.186, 10.534], [0.006, 4.747, 10.479], [2.047, 8.307, 10.464], [6.16, 1.18, 10.466], [4.1, 4.742, 10.464], [6.17, 8.314, 10.472], [10.285, 1.184, 10.456], [8.228, 4.747, 10.494], [0.005, 0.003, 9.592], [-2.051, 3.561, 9.596], [-4.11, 7.131, 9.596], [4.106, 0.001, 9.595], [2.058, 3.556, 9.589], [-0.006, 7.122, 9.589], [8.224, 0.001, 9.589], [6.158, 3.555, 9.596], [4.113, 7.12, 9.589], [-4.113, 9.498, 8.771], [0.0, 2.374, 8.771], [-2.056, 5.936, 8.771], [0.0, 9.498, 8.771], [4.113, 2.374, 8.771], [2.056, 5.936, 8.771], [4.113, 9.498, 8.771], [8.225, 2.374, 8.771], [6.169, 5.936, 8.771], [-2.056, 8.311, 7.965], [2.056, 1.187, 7.965], [0.0, 4.749, 7.965], [2.056, 8.311, 7.965], [6.169, 1.187, 7.965], [4.113, 4.749, 7.965], [6.169, 8.311, 7.965], [10.282, 1.187, 7.965], [8.226, 4.749, 7.965], [-6.169, 10.685, 7.002], [-2.056, 3.562, 7.002], [-4.112, 7.123, 7.002], [-2.056, 10.685, 7.002], [2.057, 3.562, 7.002], [0.0, 7.123, 7.002], [2.057, 10.685, 7.002], [6.169, 3.562, 7.002], [4.113, 7.123, 7.002], [-4.112, 9.498, 6.351], [0.0, 2.374, 6.351], [-2.056, 5.936, 6.351], [0.0, 9.498, 6.351], [4.113, 2.374, 6.351], [2.057, 5.936, 6.351], [4.113, 9.498, 6.351], [8.226, 2.374, 6.351], [6.169, 5.936, 6.351], [-2.056, 8.31, 5.5], [2.057, 1.187, 5.5], [0.0, 4.749, 5.5], [2.057, 8.31, 5.5], [6.169, 1.187, 5.5], [4.113, 4.749, 5.5], [6.169, 8.31, 5.5], [10.282, 1.187, 5.5], [8.226, 4.749, 5.5], [5.932, 13.188, 14.432], [6.142, 5.93, 14.398], [8.234, 11.821, 16.094], [16.604, 5.892, 16.973], [12.364, 9.496, 14.412], [14.408, 13.001, 14.421], [4.06, 9.514, 14.311], [5.26, 12.67, 17.557], [4.121, 16.643, 14.491], [8.21, 9.252, 14.455], [10.452, 13.169, 14.412], [14.399, 5.985, 14.414], [15.349, 10.71, 17.18], [5.306, 8.687, 17.224], [2.958, 13.348, 19.88], [5.602, 5.716, 19.88], [6.484, 10.295, 19.88], [7.365, 14.874, 19.88], [10.009, 7.242, 19.88], [10.89, 11.822, 19.88], [14.415, 8.769, 19.88], [4.721, 15.383, 21.493], [7.365, 7.751, 21.493], [8.246, 12.33, 21.493], [15.297, 6.225, 21.493], [11.771, 9.278, 21.493], [12.653, 13.857, 21.493], [3.84, 10.804, 21.493], [5.602, 12.839, 23.892], [2.077, 15.892, 23.892], [9.128, 9.786, 23.892], [10.009, 14.366, 23.892], [12.653, 6.734, 23.892], [13.534, 11.313, 23.892], [4.721, 8.26, 23.892], [2.958, 13.348, 25.504], [5.602, 5.716, 25.504], [6.484, 10.295, 25.504], [7.365, 14.874, 25.504], [10.009, 7.242, 25.504], [10.89, 11.822, 25.504], [14.415, 8.769, 25.504]]}, "structure_relaxed_by_DFT": {"cell_angstrom": [[12.338, 0.0, 0.0], [-6.169, 10.685, 0.0], [0.0, 0.0, 31.005]], "elements": ["Ru", "Ru", "Ru", "Ru", "Ru", "Ru", "Ru", "Ru", "Ru", "Si", "Si", "Si", "Si", "Si", "Si", "Si", "Si", "Si", "Ru", "Ru", "Ru", "Ru", "Ru", "Ru", "Ru", "Ru", "Ru", "Si", "Si", "Si", "Si", "Si", "Si", "Si", "Si", "Si", "Ru", "Ru", "Ru", "Ru", "Ru", "Ru", "Ru", "Ru", "Ru", "Si", "Si", "Si", "Si", "Si", "Si", "Si", "Si", "Si", "Ru", "Ru", "Ru", "Ru", "Ru", "Ru", "Ru", "Ru", "Ru", "Si", "Si", "Si", "Si", "Si", "Si", "Si", "Si", "Si", "Ru", "Ru", "Ru", "Ru", "Ru", "Ru", "Ru", "Ru", "Ru", "Si", "Si", "Si", "Si", "Si", "Si", "Si", "Si", "Si", "Bi", "Bi", "Bi", "Bi", "Bi", "Bi", "Bi", "Bi", "Bi", "Bi", "Bi", "Bi", "Bi", "Bi", "Bi", "Bi", "Bi", "Bi", "Bi", "Bi", "Bi", "Bi", "Bi", "Bi", "Bi", "Bi", "Bi", "Bi", "Bi", "Bi", "Bi", "Bi", "Bi", "Bi", "Bi", "Bi", "Bi", "Bi", "Bi", "Bi", "Bi", "Bi"], "positions_angstrom": [[-2.054, 8.309, 12.828], [2.07, 1.173, 12.994], [0.005, 4.77, 12.832], [2.051, 8.312, 12.839], [6.174, 1.176, 12.84], [4.094, 4.764, 12.848], [6.16, 8.295, 12.846], [10.267, 1.189, 12.832], [8.223, 4.741, 12.855], [0.038, 0.006, 12.193], [-2.085, 3.582, 12.151], [-4.104, 7.097, 12.136], [4.098, 0.003, 12.251], [2.071, 3.521, 12.203], [-0.02, 7.141, 12.157], [8.202, 0.01, 12.158], [6.168, 3.563, 12.172], [4.11, 7.108, 12.152], [-4.128, 9.515, 11.212], [0.026, 2.36, 11.214], [-2.062, 5.929, 11.194], [0.008, 9.497, 11.199], [4.095, 2.362, 11.216], [2.056, 5.937, 11.19], [4.118, 9.505, 11.195], [8.227, 2.374, 11.184], [6.163, 5.934, 11.188], [-2.058, 8.323, 10.447], [2.06, 1.183, 10.5], [0.01, 4.742, 10.445], [2.058, 8.309, 10.447], [6.16, 1.183, 10.45], [4.103, 4.74, 10.454], [6.168, 8.317, 10.451], [10.292, 1.186, 10.444], [8.222, 4.746, 10.459], [0.002, 0.004, 9.58], [-2.039, 3.553, 9.595], [-4.112, 7.134, 9.592], [4.109, -0.002, 9.597], [2.056, 3.558, 9.586], [-0.008, 7.122, 9.587], [8.226, -0.001, 9.581], [6.156, 3.554, 9.59], [4.112, 7.128, 9.577], [-4.113, 9.498, 8.771], [0.0, 2.374, 8.771], [-2.056, 5.936, 8.771], [0.0, 9.498, 8.771], [4.113, 2.374, 8.771], [2.056, 5.936, 8.771], [4.113, 9.498, 8.771], [8.225, 2.374, 8.771], [6.169, 5.936, 8.771], [-2.056, 8.311, 7.965], [2.056, 1.187, 7.965], [0.0, 4.749, 7.965], [2.056, 8.311, 7.965], [6.169, 1.187, 7.965], [4.113, 4.749, 7.965], [6.169, 8.311, 7.965], [10.282, 1.187, 7.965], [8.226, 4.749, 7.965], [-6.169, 10.685, 7.002], [-2.056, 3.562, 7.002], [-4.112, 7.123, 7.002], [-2.056, 10.685, 7.002], [2.057, 3.562, 7.002], [0.0, 7.123, 7.002], [2.057, 10.685, 7.002], [6.169, 3.562, 7.002], [4.113, 7.123, 7.002], [-4.112, 9.498, 6.351], [0.0, 2.374, 6.351], [-2.056, 5.936, 6.351], [0.0, 9.498, 6.351], [4.113, 2.374, 6.351], [2.057, 5.936, 6.351], [4.113, 9.498, 6.351], [8.226, 2.374, 6.351], [6.169, 5.936, 6.351], [-2.056, 8.31, 5.5], [2.057, 1.187, 5.5], [0.0, 4.749, 5.5], [2.057, 8.31, 5.5], [6.169, 1.187, 5.5], [4.113, 4.749, 5.5], [6.169, 8.31, 5.5], [10.282, 1.187, 5.5], [8.226, 4.749, 5.5], [5.961, 13.193, 14.378], [6.181, 5.937, 14.457], [8.259, 11.716, 16.129], [16.363, 5.728, 16.785], [12.349, 9.496, 14.452], [14.396, 13.015, 14.479], [4.06, 9.498, 14.322], [5.459, 12.76, 17.392], [4.128, 16.595, 14.444], [8.221, 9.154, 14.514], [10.488, 13.185, 14.493], [14.32, 6.011, 14.397], [15.297, 10.967, 17.078], [4.977, 8.567, 17.19], [3.007, 13.408, 19.578], [5.651, 5.776, 19.578], [6.532, 10.355, 19.578], [7.414, 14.935, 19.578], [10.057, 7.302, 19.578], [10.939, 11.882, 19.578], [14.464, 8.829, 19.578], [4.77, 15.444, 21.191], [7.414, 7.811, 21.191], [8.295, 12.391, 21.191], [15.345, 6.285, 21.191], [11.82, 9.338, 21.191], [12.701, 13.917, 21.191], [3.888, 10.864, 21.191], [5.651, 12.899, 23.59], [2.126, 15.952, 23.59], [9.176, 9.846, 23.59], [10.057, 14.426, 23.59], [12.701, 6.794, 23.59], [13.583, 11.373, 23.59], [4.77, 8.32, 23.59], [3.007, 13.408, 25.202], [5.651, 5.776, 25.202], [6.532, 10.355, 25.202], [7.414, 14.935, 25.202], [10.057, 7.302, 25.202], [10.939, 11.882, 25.202], [14.464, 8.829, 25.202]]}, "work_of_adhesion_is_capped": "The calculated work to part is larger than the metal's own work of cohesion, so the work of adhesion is the latter. The work to part is the interface's, and a margin of under about 0.1 J/m² doesn't settle which would break first.", "notes_on_the_results": {"warnings": ["The first layer's atoms have moved sideways against one another by 1.4 Å in rms, so that layer has turned or rearranged under the rest of the film, and the results are for that structure. In PET-MAD this placing takes 1.79 J/m² to part, against a median of 1.71 for all 16.", "The ceramic's top, from which the height is taken, is at its highest Ru, and 0.21 Å above the bare face's. Of the atoms in its outer 1 Å, 1 of 9 Ru has risen by 0.21 Å. The rest have kept their heights within 0.1 Å.", "Relaxed from where they part, the two sides would give 2.40 J/m². The work to part is less, since a side lies lower when it's relaxed as it was first made.", "To fit the cell, the film's area is enlarged by over 5%. The metal's surface energy is that strained film's. The comparison with measurements used unstrained ones, so it doesn't test this one.", "The work to part, the contact angle and any cap on the work of adhesion are the strained film's too. A thick film or a drop would shed the strain, and its values would need a less strained cell.", "In every placing that PET-MAD tried, some atom left its layer, so this interface is not abrupt."]}, "run_times": ["search of a film's placings with PET-MAD (132 atoms): 571 s on 16 vCPUs (AMD EPYC).", "r²SCAN+rVV10 relaxation of a slab, 6 runs (42 to 132 atoms): 76 to 2,330 s each on 16 vCPUs (AMD EPYC, Intel Xeon).", "r²SCAN+rVV10 relaxation of a metal's crystal and slab, 2 runs (2 to 8 atoms): 14 to 42 s each on 16 vCPUs (AMD EPYC, Intel Xeon)."]}